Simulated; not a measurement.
{"formula": "AgVO3", "space_group": "C2/c", "property": "infrared spectrum", "method": {"name": "r²SCAN, from the harmonic vibrations at Γ and the Born charges", "program": "dft", "known_error": "In our tests of r²SCAN on 200 measured infrared and Raman lines of 41 crystals, half of the frequencies were within 1.6% and nine in ten within 7%, soft ones worst, but no intensity was compared with a measurement."}, "notes": ["By symmetry, the optical modes are 14Ag + 16Bg, seen in Raman spectra alone; and 13Au + 14Bu, seen in infrared spectra alone.", "Only a few kinds of bond are examined in naming a mode's motion, so it may also stretch others.", "The lines are at their harmonic, transverse frequencies. Stability away from Γ wasn't calculated. Intensities are areas, averaged over directions and for a mole of the formula as it's written. A relative one has the largest as 100, and is null where symmetry forbids the line. Brackets give the direction of the field that is absorbed. Only the main shares of the kinetic energy are given.", "The remaining notes are on the crystal's structure and ground state.", "r²SCAN puts Cu's and Ag's filled d levels too high, so such a compound's gap is typically 0.8 to 1.5 eV too narrow, and can close."], "caution": "The crystal's structure or ground state is in some doubt; see the notes after the results.", "values": {"infrared_active_lines": 27, "strongest_line_cm-1": 661, "its_intensity_km_per_mol": 1790, "total_intensity_km_per_mol": 4172, "highest_polar_longitudinal_frequency_cm-1": 944, "lines": [{"frequency_cm-1": 38, "symmetry": "Bg", "relative_intensity": null, "raman_active": true, "kinetic_energy": "Ag 74%, O 17%"}, {"frequency_cm-1": 48, "symmetry": "Ag", "relative_intensity": null, "raman_active": true, "kinetic_energy": "Ag 81%"}, {"frequency_cm-1": 52, "symmetry": "Ag", "relative_intensity": null, "raman_active": true, "kinetic_energy": "Ag 84%"}, {"frequency_cm-1": 53, "symmetry": "Au (∥ b)", "relative_intensity": 0, "raman_active": false, "kinetic_energy": "Ag 73%, O 19%"}, {"frequency_cm-1": 58, "symmetry": "Bu (⊥ b)", "relative_intensity": 0, "raman_active": false, "kinetic_energy": "Ag 91%"}, {"frequency_cm-1": 59, "symmetry": "Bg", "relative_intensity": null, "raman_active": true, "kinetic_energy": "Ag 54%, O 28%, V 18%"}, {"frequency_cm-1": 65, "symmetry": "Bg", "relative_intensity": null, "raman_active": true, "kinetic_energy": "Ag 88%"}, {"frequency_cm-1": 67, "symmetry": "Bu (⊥ b)", "relative_intensity": 0, "raman_active": false, "kinetic_energy": "O 46%, Ag 34%, V 20%"}, {"frequency_cm-1": 78, "symmetry": "Au (∥ b)", "relative_intensity": 1, "raman_active": false, "kinetic_energy": "Ag 48%, O 28%, V 24%"}, {"frequency_cm-1": 81, "symmetry": "Ag", "relative_intensity": null, "raman_active": true, "kinetic_energy": "O 49%, V 47%"}, {"frequency_cm-1": 82, "symmetry": "Bg", "relative_intensity": null, "raman_active": true, "kinetic_energy": "Ag 77%"}, {"frequency_cm-1": 87, "symmetry": "Bu (⊥ b)", "relative_intensity": 0, "raman_active": false, "kinetic_energy": "Ag 73%"}, {"frequency_cm-1": 96, "symmetry": "Bg", "relative_intensity": null, "raman_active": true, "kinetic_energy": "Ag 40%, O 35%, V 25%"}, {"frequency_cm-1": 123, "symmetry": "Ag", "relative_intensity": null, "raman_active": true, "kinetic_energy": "O 43%, V 41%, Ag 16%"}, {"frequency_cm-1": 126, "symmetry": "Au (∥ b)", "relative_intensity": 1, "raman_active": false, "kinetic_energy": "O 60%, Ag 25%"}, {"frequency_cm-1": 129, "symmetry": "Bu (⊥ b)", "relative_intensity": 2, "raman_active": false, "kinetic_energy": "Ag 45%, O 43%"}, {"frequency_cm-1": 147, "symmetry": "Ag", "relative_intensity": null, "raman_active": true, "kinetic_energy": "O 69%, V 18%"}, {"frequency_cm-1": 150, "symmetry": "Bu (⊥ b)", "relative_intensity": 0, "raman_active": false, "kinetic_energy": "O 64%, V 21%"}, {"frequency_cm-1": 158, "symmetry": "Bg", "relative_intensity": null, "raman_active": true, "kinetic_energy": "O 59%, Ag 28%"}, {"frequency_cm-1": 177, "symmetry": "Au (∥ b)", "relative_intensity": 0, "raman_active": false, "kinetic_energy": "O 83%, V 15%"}, {"frequency_cm-1": 199, "symmetry": "Bg", "relative_intensity": null, "raman_active": true, "kinetic_energy": "O 74%, Ag 18%"}, {"frequency_cm-1": 201, "symmetry": "Ag", "relative_intensity": null, "raman_active": true, "kinetic_energy": "O 90%"}, {"frequency_cm-1": 204, "symmetry": "Bu (⊥ b)", "relative_intensity": 0, "raman_active": false, "kinetic_energy": "O 63%, Ag 20%, V 17%"}, {"frequency_cm-1": 217, "symmetry": "Bg", "relative_intensity": null, "raman_active": true, "kinetic_energy": "O 61%, V 35%"}, {"frequency_cm-1": 223, "symmetry": "Au (∥ b)", "relative_intensity": 0, "raman_active": false, "kinetic_energy": "O 64%, V 35%"}, {"frequency_cm-1": 227, "symmetry": "Ag", "relative_intensity": null, "raman_active": true, "kinetic_energy": "O 83%, V 17%"}, {"frequency_cm-1": 233, "symmetry": "Bu (⊥ b)", "relative_intensity": 0, "raman_active": false, "kinetic_energy": "O 67%, V 28%"}, {"frequency_cm-1": 250, "symmetry": "Au (∥ b)", "relative_intensity": 0, "raman_active": false, "kinetic_energy": "O 88%"}, {"frequency_cm-1": 261, "symmetry": "Ag", "relative_intensity": null, "raman_active": true, "kinetic_energy": "O 77%, V 23%"}, {"frequency_cm-1": 268, "symmetry": "Bg", "relative_intensity": null, "raman_active": true, "kinetic_energy": "O 71%, V 24%"}, {"frequency_cm-1": 282, "symmetry": "Bu (⊥ b)", "relative_intensity": 1, "raman_active": false, "kinetic_energy": "O 86%"}, {"frequency_cm-1": 303, "symmetry": "Bg", "relative_intensity": null, "raman_active": true, "kinetic_energy": "O 92%"}, {"frequency_cm-1": 322, "symmetry": "Au (∥ b)", "relative_intensity": 0, "raman_active": false, "kinetic_energy": "O 87%"}, {"frequency_cm-1": 324, "symmetry": "Bu (⊥ b)", "relative_intensity": 2, "raman_active": false, "kinetic_energy": "O 88%"}, {"frequency_cm-1": 345, "symmetry": "Au (∥ b)", "relative_intensity": 0, "raman_active": false, "kinetic_energy": "O 89%"}, {"frequency_cm-1": 350, "symmetry": "Ag", "relative_intensity": null, "raman_active": true, "kinetic_energy": "O 90%"}, {"frequency_cm-1": 357, "symmetry": "Bg", "relative_intensity": null, "raman_active": true, "kinetic_energy": "O 91%"}, {"frequency_cm-1": 362, "symmetry": "Au (∥ b)", "relative_intensity": 0, "raman_active": false, "kinetic_energy": "O 93%"}, {"frequency_cm-1": 365, "symmetry": "Ag", "relative_intensity": null, "raman_active": true, "kinetic_energy": "O 86%"}, {"frequency_cm-1": 378, "symmetry": "Bg", "relative_intensity": null, "raman_active": true, "kinetic_energy": "O 82%"}, {"frequency_cm-1": 381, "symmetry": "Bu (⊥ b)", "relative_intensity": 2, "raman_active": false, "kinetic_energy": "O 86%"}, {"frequency_cm-1": 480, "symmetry": "Bu (⊥ b)", "relative_intensity": 2, "raman_active": false, "kinetic_energy": "O 66%, V 34%"}, {"frequency_cm-1": 516, "symmetry": "Ag", "relative_intensity": null, "raman_active": true, "kinetic_energy": "O 72%, V 28%"}, {"frequency_cm-1": 572, "symmetry": "Au (∥ b)", "relative_intensity": 0, "raman_active": false, "kinetic_energy": "V 69%, O 31%", "motion": "stretches V–O"}, {"frequency_cm-1": 582, "symmetry": "Bg", "relative_intensity": null, "raman_active": true, "kinetic_energy": "V 67%, O 33%", "motion": "stretches V–O"}, {"frequency_cm-1": 661, "symmetry": "Bu (⊥ b)", "relative_intensity": 100, "raman_active": false, "kinetic_energy": "O 78%, V 22%", "motion": "stretches V–O"}, {"frequency_cm-1": 670, "symmetry": "Ag", "relative_intensity": null, "raman_active": true, "kinetic_energy": "O 79%, V 21%", "motion": "stretches V–O"}, {"frequency_cm-1": 768, "symmetry": "Au (∥ b)", "relative_intensity": 36, "raman_active": false, "kinetic_energy": "O 70%, V 30%", "motion": "stretches V–O"}, {"frequency_cm-1": 794, "symmetry": "Bg", "relative_intensity": null, "raman_active": true, "kinetic_energy": "O 72%, V 28%", "motion": "stretches V–O"}, {"frequency_cm-1": 844, "symmetry": "Ag", "relative_intensity": null, "raman_active": true, "kinetic_energy": "O 64%, V 36%", "motion": "stretches V–O"}, {"frequency_cm-1": 860, "symmetry": "Bu (⊥ b)", "relative_intensity": 56, "raman_active": false, "kinetic_energy": "O 69%, V 31%", "motion": "stretches V–O"}, {"frequency_cm-1": 869, "symmetry": "Bg", "relative_intensity": null, "raman_active": true, "kinetic_energy": "O 67%, V 33%", "motion": "stretches V–O"}, {"frequency_cm-1": 883, "symmetry": "Au (∥ b)", "relative_intensity": 1, "raman_active": false, "kinetic_energy": "O 97%", "motion": "stretches V–O"}, {"frequency_cm-1": 886, "symmetry": "Bg", "relative_intensity": null, "raman_active": true, "kinetic_energy": "O 97%", "motion": "stretches V–O"}, {"frequency_cm-1": 893, "symmetry": "Au (∥ b)", "relative_intensity": 22, "raman_active": false, "kinetic_energy": "O 68%, V 32%", "motion": "stretches V–O"}, {"frequency_cm-1": 902, "symmetry": "Bu (⊥ b)", "relative_intensity": 3, "raman_active": false, "kinetic_energy": "O 77%, V 23%", "motion": "stretches V–O"}, {"frequency_cm-1": 911, "symmetry": "Ag", "relative_intensity": null, "raman_active": true, "kinetic_energy": "O 78%, V 22%", "motion": "stretches V–O"}]}, "structure": {"cell": {"a": 10.722, "b": 9.977, "c": 5.771, "beta": 110.77}, "sites": [["Ag", "4e", 0, 0.0881, 0.25], ["Ag", "4e", 0, 0.759, 0.25], ["V", "8f", 0.1849, 0.4167, 0.2339], ["O", "8f", 0.1305, 0.2628, 0.1414], ["O", "8f", 0.1492, 0.0815, 0.6573], ["O", "8f", 0.1313, 0.4674, 0.48]], "relaxed_in": "r²SCAN", "starting_structure": "a measured one from the Crystallography Open Database"}, "ground_state": {"method": "r²SCAN", "program": "dft", "energy_above_hull_meV_per_atom": 5, "magnetic_order": "none"}, "notes_on_the_results": {"notes": ["The Born charges, as means over directions and each element's atoms, are 1.27 for Ag, 4.07 for V and −1.78 for O. A line's dipole needn't follow from the mean Born charges, since their principal values run from 3.37 to 4.94 for V and from −5.34 to −0.48 for O.", "The remaining notes are on the crystal's structure and ground state.", "The crystal's relaxation moved far from the starting structure.", "The crystal lies 5 meV per atom above another structure of this formula, one from the Materials Project in space group Cm."]}, "run_times": {"this_property": ["r²SCAN DFPT Γ-point phonons, permittivity and Born charges with their ground state (20 atoms, 60 k-points, further k-points of its own for the field's response): 72 s on 16 vCPUs (AMD EPYC)."]}}